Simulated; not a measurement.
{"formula": "Ag2GeTe2S", "space_group": "Cmc2_1", "property": "surface energy and band edges", "of": {"face": "(0 0 1)", "terminations": ["Ag2Ge, with 2 Te at 0.69 Å beneath it as cut", "S, with 2 Te at 0.32 Å beneath it as cut"]}, "method": {"name": "r²SCAN+rVV10 on a slab", "program": "dft"}, "notes": ["The cut breaks 4.2 Ag–Te (2.75 Å) and 2.1 Ge–S (2.42 Å) bonds per nm², for the two new faces together.", "The slab's two sides differ, so its energy and stress are their means, and any pair of numbers is in the order of the terminations.", "The slab is bare and stoichiometric. A learned potential (PET-OMat) chose its cut.", "The values leave out spin–orbit coupling.", "The remaining notes are on the crystal's structure and ground state.", "r²SCAN+rVV10 puts Cu's and Ag's filled d levels too high, so such a compound's gap is typically 0.6 to 1.1 eV too narrow, and can close."], "caution": "Some of these results are doubtful; see the notes after them.", "structure": {"cell": {"a": 13.102, "b": 7.352, "c": 6.824}, "sites": [["Ag", "8b", 0.1386, 0.1679, 0], ["Ge", "4a", 0, 0.355, 0.4977], ["Te", "8b", 0.1633, 0.1932, 0.3988], ["S", "4a", 0, 0.3616, 0.8517]], "relaxed_in": "r²SCAN+rVV10", "starting_structure": "a calculated one from the Alexandria database", "slab": {"atoms": 36, "thickness_A": 20.5, "surface_cell": {"a": 7.35, "b": 7.51, "gamma": 60.7}}}, "values": {"mean_surface_energy_J_per_m2": null, "ionisation_energy_eV": null, "electron_affinity_eV": null}, "ground_state": {"method": "r²SCAN+rVV10", "program": "dft", "energy_above_hull_meV_per_atom": 59, "magnetic_order": "none"}, "notes_on_the_results": {"notes": ["As cut, the slab has an electric field inside, from a polar cut or from charge that passes between its sides, and it wasn't relaxed. Another termination of this face needn't have one. Such a field tilts a slab's levels, and makes its energy depend on its thickness. So its figures are unreliable, and none is given as a value."], "on_the_method": {"known_error": "None applies, since it gives no value."}}, "run_times": {"this_property": ["The learned potential PET-OMat, first guess at the structure, which DFT may not use (12 atoms): 10 s on 4 vCPUs (AMD EPYC).", "The learned potential PET-OMat, screening and relaxations of candidate slabs, 3 runs (at most 128 atoms): from 57 s (1 face) to 6.0 min (12 faces) on 16 vCPUs (AMD EPYC), summing to 8.5 min.", "r²SCAN+rVV10 relaxation in a fixed cell, 2 runs (12 k-points, cell with vacuum): 59 s (24 atoms, 7 steps) and 2.1 min (36 atoms, 5 steps) on 4 vCPUs.", "r²SCAN+rVV10 relaxation in a fixed cell, 5 runs (cell with vacuum): from 36 s (24 atoms, 12 k-points, 7 steps) to 6.0 min (72 atoms, 15 k-points, 8 steps) on 16 vCPUs, summing to 12 min.", "r²SCAN+rVV10 single point, 8 runs: from 21 s (12 atoms, 120 k-points) to 62 s (12 atoms, 640 k-points) on 4 vCPUs, summing to 4.9 min.", "r²SCAN+rVV10 single point, 10 runs: from 21 s (24 atoms, 60 k-points) to 5.1 min (72 atoms, 40 k-points, cell with vacuum) on 16 vCPUs, summing to 19 min.", "r²SCAN+rVV10 single point with band energies, 2 runs (36 atoms, 20 k-points, bands at 16 k-points, cell with vacuum): 61 to 73 s each on 16 vCPUs (AMD EPYC).", "r²SCAN+rVV10 single point with band energies, 2 runs (12 atoms, bands at 1 k-point): 17 s (48 k-points) and 21 s (64 k-points) on 4 vCPUs.", "HSE06 single point with band energies (12 atoms, 48 k-points, bands at 5 k-points): 43 s on 16 vCPUs (AMD EPYC).", "HSE06 single point (12 atoms, 48 k-points): 75 s on 16 vCPUs (AMD EPYC).", "HSE06 single point with band energies (12 atoms, 48 k-points, bands at 4 k-points): 47 s on 16 vCPUs (AMD EPYC).", "HSE06 single point, 2 runs (24 atoms, 9 k-points, cell with vacuum): 67 to 73 s each on 16 vCPUs (AMD EPYC).", "Together these used 13 vCPU-hours.", "These runs were for 4 cuts of its faces together."]}}